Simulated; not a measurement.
{"formula": "Ni3In", "space_group": "Pm-3m", "property": "phonon-limited electrical resistivity", "method": {"name": "Harmonic phonons and their coupling to each spin's electrons by linear response in PBEsol, without spin–orbit coupling, and then the Boltzmann equation with the spins held in the ground state's order, whose result our own script scales to the converged plasma energies", "program": "dft", "known_error": "It leaves out magnons and disorder of the spins, and in our tests it gave 0.24 to 0.79 times the measured resistivities of seven magnets that are ordered at 300 K, and Fe's current a polarisation of 21%, against 77% measured in a film (arXiv:2412.20531)."}, "notes": ["The mesh of phonons stands for a supercell 13 Å wide.", "The current is shared between the spins by Ziman's formula, as if only phonons scattered, and no collision flipped a spin.", "Magnons and disorder of the spins are left out. They add to the resistivity and mix the two spins' currents, the more so the nearer the ordering temperature is, which isn't calculated here.", "A magnet's phonons are interpolated plainly, with no correction from the mesh for the Fermi surface, which can put λ a fifth or more off.", "These numbers are for spins that are held in order, which can itself make directions differ. If the real crystal orders only below 300 K, or not at all, then at 300 K its current isn't polarised, and any disordered moments may scatter more than the phonons do.", "It's in PBEsol since we don't run r²SCAN's linear response on magnets.", "The remaining notes are on the crystal's structure and ground state.", "A real form can lie above another if it is made at high pressure or temperature. DFT can also misrank two forms, as r²SCAN puts rutile above anatase, and hcp Co above bcc.", "r²SCAN can give a metal moments that are too large, or that the real one lacks, and can choose the wrong order."], "caution": "Some of these results are doubtful; see the notes after them.", "values": {"resistivity_300K_microohm_cm": 11, "current_weighted_mean_free_path_300K_nm": 16, "currents_spin_polarisation_towards_the_majority_percent": 48, "carriers_by_spin": {"majority": {"plasma_energy_eV": 3.1, "states_at_fermi_level_per_eV_per_atom": 0.16, "electron_phonon_coupling_lambda": 0.11, "transport_electron_phonon_coupling": 0.13}, "minority": {"plasma_energy_eV": 3.0, "states_at_fermi_level_per_eV_per_atom": 0.98, "electron_phonon_coupling_lambda": 0.32, "transport_electron_phonon_coupling": 0.36}}}, "measured": ["Measured on InNi3 (P63/mmc): resistivity 142 μΩ cm (film, 20 nm, in the basal plane, 300 K)."], "structure": {"cell": {"a": 3.699}, "sites": [["Ni", "3c", 0, 0.5, 0.5], ["In", "1a", 0, 0, 0]], "relaxed_in": "r²SCAN", "starting_structure": "a calculated one from the Materials Project"}, "ground_state": {"method": "r²SCAN", "program": "dft", "energy_above_hull_meV_per_atom": 71, "magnetic_order": "ferromagnetic"}, "notes_on_the_results": {"notes": ["The values aren't for the structure given, but for the one to which it relaxes again in PBEsol, where its volume is 1.3% smaller. The moments within its atoms' spheres are 33% below the ground state's, and its net moment is 0.68 μB per formula unit, against the ground state's 0.92.", "Any mean free path isn't scaled to the converged plasma energies, and its convergence wasn't checked. With an eighth of the points on the mesh for the Fermi surface, the resistivity differs by 1%. For a spin that carries much of the current, the density of states on the mesh for the Fermi surface is 5% above the converged one, so λ is probably about as much too high. The phonons' own mesh wasn't refined.", "The remaining notes are on the crystal's structure and ground state.", "Another structure of this formula, one from the Materials Project in space group P6_3/mmc, lies 20 meV per atom below the crystal."]}, "run_times": {"this_property": ["PBEsol single point (4 atoms, 256 k-points, spin-polarised): 5 s on 4 vCPUs (Intel Xeon 6975P-C).", "PBEsol relaxation, 2 runs (4 atoms, spin-polarised): 4 s (686 k-points, 5 steps) and 20 s (4,394 k-points, 4 steps) on 4 vCPUs.", "PBEsol DFPT electron–phonon coupling with its ground state and Boltzmann resistivity (4 atoms, 864 k-points, 32-point q-mesh, 16,384-point fine k- and q-mesh, spin-polarised): 9.3 min on 16 vCPUs (AMD EPYC).", "Together these used 2.5 vCPU-hours."]}}